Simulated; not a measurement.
{"formula": "Ba4Ta2O9", "space_group": "P6_3/m", "property": "Seebeck coefficient against doping and temperature", "of": {"carriers": "holes"}, "method": {"name": "Boltzmann equation at a constant relaxation time, on HSE06's bands with spin–orbit coupling, as our own script fitted them to its levels and r²SCAN's", "program": "The DFT code and BoltzTraP2 26.3.1", "known_error": "In our only tests with gaps over 1 eV in r²SCAN, on three oxides and TiCoSb, whose gaps reach 2.2 eV, it fell short of all 14 measured coefficients, typically by a third. Our checks add no k-points between the lines that a note describes, so a value can occasionally be off by several times what they show, above all where many bands cross near an edge, as in a supercell."}, "notes": ["Each mass is that of one parabolic band with as many holes and the same conductivity or Seebeck coefficient.", "The values without an axis are for grains of all orientations side by side.", "While one sign of carrier conducts, the coefficient depends on how the relaxation time changes with energy, and not on its length. The second set of values has scattering in proportion to the density of states, which in doped crystals missed measurements by more, nearly always falling short, and sometimes had the wrong sign.", "Doping only moves the Fermi level in the static crystal's bands, which is crude at 10²¹ per cm³. Phonon drag and polarons are left out, and whether the crystal can be so doped or so heated isn't calculated.", "The remaining notes are on the crystal's structure and ground state.", "In a wide-gap oxide of Ti, V, Nb, Ta, Mo or W, the gap in r²SCAN is typically 0 to 15% below the measured edge of absorption, by our tests."], "caution": "Some of these results are doubtful; see the notes after them.", "structure": {"cell": {"a": 6.095, "c": 16.528}, "sites": [["Ba", "2a", 0, 0, 0.25], ["Ba", "2b", 0, 0, 0], ["Ba", "4f", "1/3", "2/3", 0.1336], ["Ta", "4f", "1/3", "2/3", 0.6596], ["O", "6h", 0.4738, 0.046, 0.25], ["O", "12i", 0.1089, 0.3562, 0.6084]], "relaxed_in": "r²SCAN", "starting_structure": "a calculated one from the Materials Project"}, "values": {"net_doping_per_cm3": [1e+18, 1e+19, 1e+20, 1e+21], "seebeck_coefficient_microvolt_per_K": {"300 K": [735, 536, 339, 146], "600 K": [797, 599, 400, 203], "900 K": [831, 632, 434, 236]}, "seebeck_coefficient_with_scattering_by_density_of_states_microvolt_per_K": {"300 K": [697, 499, 302, 118], "600 K": [778, 580, 382, 188], "900 K": [817, 618, 420, 223]}, "seebeck_coefficient_by_axis_microvolt_per_K": {"a": {"300 K": [739, 540, 343, 152], "600 K": [803, 605, 406, 209], "900 K": [836, 637, 439, 241]}, "c": {"300 K": [728, 529, null, null], "600 K": [null, null, null, null], "900 K": [null, null, null, null]}}, "conductivity_over_relaxation_time_1e18_per_ohm_m_s": {"300 K": [0.0054, 0.054, 0.53, 4.4], "600 K": [0.0033, 0.033, 0.32, 2.9], "900 K": [0.0024, 0.024, 0.24, 2.2]}, "conductivity_over_relaxation_time_by_axis_1e18_per_ohm_m_s": {"a": {"300 K": [0.0052, 0.052, 0.51, 4.3], "600 K": [0.0032, 0.032, 0.32, 2.9], "900 K": [0.0024, 0.024, 0.24, 2.3]}, "c": {"300 K": [0.0059, 0.059, null, null], "600 K": [null, null, null, null], "900 K": [null, null, null, null]}}, "fermi_level_below_the_valence_band_top_eV": {"300 K": [-0.17, -0.11, -0.05, 0.02], "600 K": [-0.4, -0.28, -0.16, -0.03], "900 K": [-0.64, -0.46, -0.28, -0.09]}, "conductivity_mass_in_electron_masses": {"300 K": [5.2, 5.2, 5.3, 6.4], "600 K": [8.6, 8.6, 8.7, 9.6], "900 K": [12, 12, 12, 13]}, "seebeck_mass_in_electron_masses": {"300 K": [6.5, 6.5, 6.4, 5.9], "600 K": [5.2, 5.2, 5.2, 4.9], "900 K": [4.5, 4.5, 4.5, 4.3]}, "highest_power_factor_over_relaxation_time_1e10_W_per_m_K2_s": {"300 K": 10, "600 K": 12, "900 K": 12}, "doping_at_that_power_factor_per_cm3": {"300 K": 6e+20, "600 K": 1e+21, "900 K": 1e+21}, "seebeck_coefficient_at_that_power_factor_microvolt_per_K": {"300 K": 187, "600 K": 203, "900 K": 236}, "gap_of_these_bands_eV": 5.58}, "ground_state": {"method": "r²SCAN", "program": "dft", "energy_above_hull_meV_per_atom": 0, "magnetic_order": "none"}, "notes_on_the_results": {"notes": ["The holes are so heavy that they may hop rather than move in bands, which the calculation assumes.", "The bands are r²SCAN's, corrected by a fit to HSE06's own levels at 33 k-points. Near the edges the fit misses a point that is left out of it by about 5 meV, on average.", "The bands have a gap of 5.58 eV, against a gap of 4.58 eV in r²SCAN with spin–orbit coupling.", "The sums count the calculated bands' states within 1.2 eV of the band edges, with BoltzTraP2's limit on the Fermi function's argument (fd._FD_XMAX) set to 60. For the second set, our script finds the mean squared velocity at each energy in bins of 0.005 meV, on up to eight randomly shifted k-meshes.", "BoltzTraP2 interpolated the bands from 105 k-points that symmetry leaves distinct, and misses further points near the edges by about 3 meV. The crystal's lattice planes lie up to 16.5 Å apart, so each k-point near a band edge was put on a line of 12 across the zone, at right angles to those planes. As a check, the sums were repeated with lines of half as many, and with a Fourier series that is smoother from one line to the next, each time with other random shifts. That changes the given tables of Seebeck coefficients and conductivities by 5% or less, with a coefficient's size taken as at least 86 μV/K and at most 500. Any that it changes by over 5%, or doesn't give, is null, as is an axis's coefficient wherever its conductivity is. So is any mass or power factor that rests on one, or itself changes by over 10%, or whose best doping isn't settled.", "The highest power factor is sought among the dopings of 10¹⁷ to 10²¹ per cm³ that give the coefficient the carriers' own sign, and leave the Fermi level within 0.5 eV of the gap. At 600 and 900 K it is still rising at one of those limits.", "The remaining notes are on the crystal's structure and ground state.", "The crystal's relaxation began in space group P2_1/c with 60 atoms in the primitive cell, and ended within 0.03 Å of the higher symmetry of space group P6_3/m."]}, "run_times": {"this_property": ["r²SCAN+SOC single point with band energies, 5 runs (30 atoms, 32 k-points): from 16 s (bands at 3 k-points) to 66 s (bands at 41 k-points) on 16 vCPUs (AMD EPYC), summing to 2.9 min.", "Gaussian-process model of a hybrid's correction to the bands, 3 runs: 1 to 2 s each on 4 vCPUs (Intel Xeon), summing to 4 s.", "HSE06+SOC single point with band energies, 5 runs (30 atoms, 9 k-points, bands at 6 k-points, light settings): 2.3 to 2.4 min each on 32 vCPUs (AMD EPYC), summing to 12 min.", "r²SCAN+SOC single point with band energies, 2 runs (30 atoms, 32 k-points): 1.8 min (bands at 35 k-points) and 2.1 min (bands at 36 k-points) on 16 vCPUs (Intel Xeon).", "BoltzTraP2, band interpolation and Boltzmann transport, 3 runs (30 atoms, 34 bands): from 26 s to 36 s (both of those: 105 irreducible k-points) on 4 vCPUs (AMD EPYC), summing to 90 s.", "Together these used 8.2 vCPU-hours."]}}